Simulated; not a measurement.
{"title": "SiH₂(g) → SiH₂*, at two bonded surface atoms (bare Si and bare C) on otherwise H-covered 4H-SiC(11-20)", "sort": "addition to dangling bonds", "process": "epitaxy on 4H-SiC from the vapour, or its doping, pretreatment or contamination", "equation": "SiH₂(g) → SiH₂*", "surface": "H-covered 4H-SiC(11-20): the unreconstructed a-plane. Each dangling bond bears H, except at the reacting site. The site is two bonded surface atoms (Si and C), which are bare. What it costs to uncover a site isn't counted. In the equation, * marks a group on the surface.", "molecules": ["silylene"], "series": [{"series": "addition to dangling bonds, as the face changes (reaction: SiH₂(g) → SiH₂*; crystal: 4H-SiC; cover of the other sites: H)", "what_changes": "the face", "here": "(11-20), at two bonded surface atoms (bare Si and bare C)"}, {"series": "addition to dangling bonds, as the reaction changes (crystal: 4H-SiC; face: (11-20); cover of the other sites: H; at two bonded surface atoms (bare Si and bare C))", "what_changes": "the reaction", "here": "SiH₂(g) → SiH₂*"}], "method": {"slab": "The slab has 5 atomic layers, and was built at the bulk's r²SCAN+rVV10 lattice constants. Its lowest layer is held, as is the underside's ending of H. The top's reconstruction and cover were chosen, and weren't tested against others. For this record DFT relaxed all but the 32 held atoms of the slab's 110 (Si₄₀C₄₀H₃₀), in a periodic cell of 10.65 by 10.07 Å at 90° (1.07 nm²) that is 25 Å high.", "dft": "Plane-wave PAW DFT in our DFT code, with a cutoff of 510 eV (around which the plane waves fade out), a 2×2 mesh of k-points shifted from Γ by 0.5 and 0.5 of a step, Gaussian smearing of 0.02 eV and a dipole correction. Each gas is one molecule in a box, at the same cutoff. Structures were converged on r²SCAN+rVV10's own forces, to 0.03 eV/Å unless a doubt says otherwise, by our optimiser, in which a learned potential only chooses the next point. Each energy is then a single point with a search for lower electronic states, magnetic ones included. The values in HSE06-D3(BJ), rev-vdW-DF2, RPBE and ωB97M-V are such single points on r²SCAN+rVV10's structures, and not those methods' own minima or saddles. RPBE has no dispersion term, so can put a state that dispersion binds, as it does a large adsorbed molecule, far too high.", "search": "Paths were searched with the potential PET-MAD (PET-MAD-S 1.6, learned from r²SCAN without spin), with D3(BJ) added. From 1 choice of reacting atoms it relaxed 80 poses with the bonds half made, tried to climb from 2 of them to saddles, and drove the bonds from 10 other starts, and found 4 paths, repeats included. One of the lowest paths was then tried in DFT. A lower path, or another reaction altogether, may exist. Any barrier between the gas and the path's start wasn't searched for in DFT.", "zero_point_terms": "They are harmonic, from the vibrations of 14 atoms at and around the reacting bonds, with all the others held. Each is for r²SCAN+rVV10's own states, and needn't suit a method whose value is between others."}, "known_errors": ["This sort of step missed our check against measurements. Against the measured activation energy of acetylene's sticking on Si(001), with zero-point terms added and the lowest of our mechanisms, r²SCAN+rVV10 was 0.50 eV too low (311% of its size). On the same structures the error was 0.48 eV (302%) in HSE06-D3(BJ), 0.41 eV (255%) in rev-vdW-DF2, 0.01 eV (6%) in RPBE. An apparent activation energy of sticking is only a rough measure of the saddle's energy from the gas.", "In 94 random steps of this kind, a second search with two to four times the tries found a path more than 0.1 eV lower, or one with no barrier, in 6, where barriers averaged 1.0 eV. Six slower ones hadn't ended, and neither search can find a mechanism that wasn't among its routes.", "On our structures, mostly of non-metals, VASP's single points repeated 133 of r²SCAN+rVV10's barriers to 0.008 eV on average (1% of their mean size), and 159 reaction energies to 0.012 eV (1%). A finer k-mesh moved such values by under 0.01 eV on average (under 1%), and by 0.17 eV at most.", "Energies are electronic ones, extrapolated to no smearing, with no zero-point, thermal or entropy terms and no spin–orbit coupling. They hold for this slab and coverage, and the slab's size wasn't varied for this case."], "doubts": ["Some of these results are doubtful; see the notes after them."], "reacting_bonds": {"site_and_mechanism": "the Si atom bridges the two sites", "bonds_to_form": ["Si111–Si9", "Si111–C8"]}, "outcome": "No barrier was found along this path. DFT followed it downhill to the reacted state. It starts 0.61 eV below the reactants apart, with the gas's nearest atom 2.8 Å from one of the surface's.", "values": [{"quantity": "barrier from the path's start to its end", "definition": "No saddle was found, in r²SCAN+rVV10. The other methods didn't test that.", "eV": {"r²SCAN+rVV10": 0.0}}, {"quantity": "reaction energy", "definition": "The energy of the path's end less that of the reactants apart. It's negative where the step releases energy. The product is the minimum in which this path ends, and may not be the lowest.", "eV": {"r²SCAN+rVV10": -3.51, "HSE06-D3(BJ)": -3.64, "rev-vdW-DF2": -3.19, "RPBE": -2.68, "ωB97M-V": -3.27}, "agreement": "The slab's 4 methods with dispersion agree on the sign, and span 0.45 eV, or 13% of r²SCAN+rVV10's value. RPBE, without dispersion, has the same sign as r²SCAN+rVV10.", "zero_point_term_to_add_eV": {"r²SCAN+rVV10": 0.2}}], "states": {"about": "All of these are r²SCAN+rVV10's, unless a key names another method. An atom's number is its place in the cell, and a bonded neighbour is any atom within about 1.3 times the sum of the covalent radii, which at a saddle can be a mere contact. Energies count from the surface before the step, with any arriving gas far away. Stiff vibrations are the harmonic ones above 1300 cm⁻¹, of the atoms around the reacting bonds alone. A slab's gap and edges are those of the whole thin slab at its k-points, surface states and underside included, so they aren't the material's own. Those points omit Γ, so they can overstate even the slab's gap, and serve only to compare states. Where a molecule has no bound empty level, its LUMO is a state of its box. The dipole is the whole cell's, and is positive where its positive end is on top.", "in_order": [{"state": "the surface before the step", "is": "a minimum", "stiff_vibrations_per_cm": [2137, 2199, 3047], "bonded_neighbours_Å": {"C8": "Si9 1.73, Si6 1.82, Si26 1.84", "Si9": "C8 1.73, C11 1.83, C23 1.83"}, "bader_charges_e": {"C8": -2.76, "Si9": 2.71}, "gap_eV": {"r²SCAN+rVV10": 2.04, "HSE06-D3(BJ)": 2.71}, "band_edges_from_the_vacuum_eV": {"r²SCAN+rVV10": {"highest_filled": -5.06, "lowest_empty": -3.02}, "HSE06-D3(BJ)": {"highest_filled": -5.43, "lowest_empty": -2.73}}, "dipole_e_Å": -0.06}, {"state": "the arriving gas", "is": "a molecule of SiH₂", "stiff_vibrations_per_cm": [2040, 2044], "bonded_neighbours_Å": {"Si111": "H113 1.52, H112 1.52"}, "bader_charges_e": {"Si111": 1.38}, "homo_lumo_gap_eV": {"r²SCAN+rVV10": 2.58, "HSE06-D3(BJ)": 3.01}}, {"state": "the path's start", "is": "no minimum, but the point from which DFT's free relaxation began, as the potential's search placed it", "energy_eV": -0.61, "lengths_Å": {"Si111–Si9": 3.72, "Si111–C8": 3.49}}, {"state": "the path's end", "is": "a minimum", "energy_eV": -3.51, "lengths_Å": {"Si111–Si9": 2.26, "Si111–C8": 1.91}, "stiff_vibrations_per_cm": [2178, 2195, 2218, 2245, 3042], "bonded_neighbours_Å": {"C8": "Si6 1.87, Si26 1.87, Si9 1.89, Si111 1.91", "Si9": "C23 1.87, C11 1.87, C8 1.89, Si111 2.26", "Si111": "H112 1.48, H113 1.48, C8 1.91, Si9 2.26"}, "bader_charges_e": {"C8": -2.89, "Si9": 2.17, "Si111": 2.04, "sum over the atoms from the gas": 0.67}, "gap_eV": {"r²SCAN+rVV10": 3.38, "HSE06-D3(BJ)": 3.98}, "dipole_e_Å": -0.03}]}, "structures": {"about": "Positions in Å of the reacting groups and the atoms that hold them, with the vacuum along +z. The slab is periodic in its plane, so two bonded atoms may be printed a cell apart. The minima and saddles are r²SCAN+rVV10's.", "the path's start": "Si6 6.22 2.54 13.35; C8 6.20 4.37 13.37; Si9 4.63 5.10 13.14; C11 4.46 6.91 13.32; C23 3.53 4.39 11.85; Si26 7.11 5.03 11.89; Si111 5.34 4.52 16.75; H112 6.09 3.23 17.03; H113 6.49 5.40 17.19", "the path's end": "Si6 6.21 2.51 13.28; C8 6.21 4.38 13.37; Si9 4.45 5.07 13.31; C11 4.46 6.94 13.29; C23 3.52 4.39 11.83; Si26 7.12 5.04 11.88; Si111 5.63 4.61 15.18; H112 5.73 3.41 16.03; H113 6.06 5.79 15.97"}, "notes_on_the_results": {"doubts": ["The single point of the arriving gas has a force of 0.24 eV/Å, where the run that made its structure had 0.01."]}, "run_times": ["relaxations with the learned potential PET-MAD and D3(BJ) (110 atoms): 23 s on 8 vCPUs (AMD EPYC).", "search for the step's paths with the learned potential PET-MAD and D3(BJ) (113 atoms): 1,186 s on 16 vCPUs (AMD EPYC).", "r²SCAN+rVV10 relaxation in our DFT code, with the learned potential PET-MAD choosing the steps (110 atoms): 72 s on 16 vCPUs (Intel Xeon).", "r²SCAN+rVV10 single point in our DFT code, with a search for lower electronic states, 3 runs (110 to 113 atoms): 68 to 268 s each on 16 vCPUs (AMD EPYC, Intel Xeon).", "r²SCAN+rVV10 relaxation of a molecule in our DFT code, with the learned potential PET-MAD choosing the steps (3 atoms): 16 s on 8 vCPUs (AMD EPYC).", "r²SCAN+rVV10 single point of a molecule in our DFT code, with a search for lower electronic states (3 atoms): 55 s on 8 vCPUs (AMD EPYC).", "r²SCAN+rVV10 search for saddles and their ends in our DFT code, with the learned potential PET-MAD choosing the steps (113 atoms): 238 s on 16 vCPUs (Intel Xeon Platinum 8375C).", "rev-vdW-DF2 single point of a molecule in our DFT code, with a search for lower electronic states (3 atoms): 14 s on 8 vCPUs (AMD EPYC).", "RPBE single point of a molecule in our DFT code, with a search for lower electronic states (3 atoms): 8 s on 8 vCPUs (AMD EPYC).", "HSE06-D3(BJ) single point of a molecule in our DFT code, with a search for lower electronic states (3 atoms): 20 s on 8 vCPUs (AMD EPYC).", "ωB97M-V single point of a molecule in our DFT code, with a search for lower electronic states (3 atoms): 45 s on 8 vCPUs (AMD EPYC).", "rev-vdW-DF2 single point in our DFT code, with a search for lower electronic states, 2 runs (110 to 113 atoms): 36 to 172 s each on 16 vCPUs (AMD EPYC, Intel Xeon).", "RPBE single point in our DFT code, with a search for lower electronic states, 2 runs (110 to 113 atoms): 37 to 43 s each on 16 vCPUs (AMD EPYC).", "HSE06-D3(BJ) single point in our DFT code, with a search for lower electronic states, 2 runs (110 to 113 atoms): 262 to 433 s each on 16 vCPUs (AMD EPYC, Intel Xeon).", "ωB97M-V single point in our DFT code, with a search for lower electronic states, 2 runs (110 to 113 atoms): 1,570 to 1,573 s each on 16 vCPUs (AMD EPYC).", "r²SCAN+rVV10 force constants by finite differences in our DFT code, 2 runs (110 to 113 atoms): 827 to 855 s each on 16 vCPUs (Intel Xeon).", "r²SCAN+rVV10 force constants by finite differences in our DFT code (3 atoms): 43 s on 8 vCPUs (AMD EPYC)."]}